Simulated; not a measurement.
{"material": "monolayer HfS₂ on Pt₃Sn(111)", "family": "contacts to monolayer semiconductors", "design": {"channel": "HfS2", "contact": "Pt3Sn", "face": null}, "system": "monolayer HfS₂ on Pt₃Sn(111)", "channel": "HfS₂", "contact": "Pt₃Sn", "contact_structure": "L1₂", "contact_face": "(111)", "method": "One unstrained sheet on a slab of the contact, relaxed in r²SCAN+rVV10 by our DFT code, with 0.1 eV of Gaussian smearing, from a structure that the learned potential PET-MAD had chosen and relaxed. The free sheet's HSE06 band edges, with spin–orbit shifts from r²SCAN in VASP, are placed by the electrostatic potential at the sheet's innermost atoms. The values are the cells' weighted mean.", "check_against_measurements": {"summary": "Against published spectra of 18 monolayers on clean conductors (such as those of Bruix et al.), hole barriers were 0.20 eV off (root mean square, and 0.64 at worst), and the change from one channel to another 0.13 eV off, while three monolayer transistors' electron barriers (Xing et al. and Liu et al.) were 0.16 to 0.63 eV under the calculated ones. The change from one contact to another is much less sure: in those spectra it was 0.23 eV off, no better than predicting no change (0.20), and in devices, mostly of thicker flakes that were calculated as one sheet, it was 0.34 eV off against 0.42, a gain that rests on one laboratory's series, with only 5 of 14 large calculated changes measured at half their size or more. One more measured contact gave no result, as its relaxation didn't settle. A later comparison, with one spectrum each of MoSSe, WSSe, PtTe₂, phosphorene, arsenene and PbI₂ (such as that of Sakano et al.), was worse: their hole barriers were 0.38 eV off (0.73 for phosphorene), and a change of channel 0.41 eV, against 0.73 for predicting none. Beyond those, only the dichalcogenides of Mo and W, PtSe₂, InSe and GaSe were compared. The other properties, the metallic compounds and most of the other contacts weren't.", "properties": {"electron barrier": {"bar": "missed, with an error of 0.23 eV in a change of contact in spectra, against 0.20 for predicting no change, though it met the bar in devices and, over all the spectra, for a change of channel", "least_change_taken_as_resolved": "0.45 eV"}, "hole barrier": {"bar": "missed, with an error of 0.23 eV in a change of contact in spectra, against 0.20 for predicting no change, though it met the bar in devices and, over all the spectra, for a change of channel", "least_change_taken_as_resolved": "0.45 eV"}}, "failed": {"a barrier's change between two contacts, against spectra": "an error in a change of 0.23 eV, against a bar of 0.40 and 0.20 for predicting no change, though it beat that against devices"}}, "limits": "This is an ideal, clean and static contact to an undoped sheet, unlike a metal that is evaporated straight onto one. The free sheet's edges are moved rigidly, which leaves out the contact's screening of the gap and the mixing of their states. Barriers read from transistors can be far lower. Only pure Fe, Co and Ni have spin, and no charge density wave is looked for, though a contact's free top layer can relax into one. The sheet can shift one thin slab's work function by up to about 0.3 eV.", "caution": "Some of these results are doubtful; see the notes after them.", "definitions": "The electron barrier is the sheet's conduction edge less the Fermi level, and the hole barrier the Fermi level less its valence edge. The spacing is between the two facing planes of atoms. The work of separation parts the two without letting either relax.", "free_sheet": {"structure": "1T", "lattice_A": [3.633, 3.633], "ionisation_energy_eV": 6.946, "electron_affinity_eV": 4.893}, "values": {"electron_barrier_eV": 0.467, "hole_barrier_eV": 1.586, "work_function_of_slab_underside_eV": 5.19, "vacuum_level_change_on_adding_sheet_eV": 0.041, "rigid_work_of_separation_J_per_m2": 0.674, "spacing_between_outer_planes_A": 2.696}, "cells": [{"contact_thickness": "4 planes", "contact_strains": [-0.0213, -0.0213], "area_A2": 80.02, "weight": 0.5, "values": {"electron_barrier_eV": 0.464, "hole_barrier_eV": 1.589, "work_function_of_slab_underside_eV": 5.213, "vacuum_level_change_on_adding_sheet_eV": 0.018, "rigid_work_of_separation_J_per_m2": 0.674, "spacing_between_outer_planes_A": 2.7}, "largest_force_eV_per_A": 0.04, "structure_from_learned_potential": {"cell_A": [[-1.817, 9.439, 0.0], [-7.266, -6.293, 0.0], [0.0, 0.0, 27.036]], "symbols": ["Hf", "S", "S", "Hf", "S", "S", "Hf", "S", "S", "Hf", "S", "S", "Hf", "S", "S", "Hf", "S", "S", "Hf", "S", "S", "Pt", "Pt", "Pt", "Pt", "Pt", "Pt", "Pt", "Pt", "Pt", "Sn", "Sn", "Sn", "Pt", "Pt", "Pt", "Pt", "Pt", "Pt", "Pt", "Pt", "Pt", "Sn", "Sn", "Sn", "Pt", "Pt", "Pt", "Pt", "Pt", "Pt", "Pt", "Pt", "Pt", "Sn", "Sn", "Sn", "Pt", "Pt", "Pt", "Pt", "Pt", "Pt", "Pt", "Pt", "Pt", "Sn", "Sn", "Sn"], "positions_A": [[-11.177, -0.541, 18.578], [-11.2, 1.548, 20.014], [-9.405, 0.527, 17.071], [-13.005, 2.59, 18.558], [-13.004, 4.69, 20.0], [-11.164, 3.664, 17.164], [-9.369, 2.595, 18.62], [-9.361, 4.703, 20.036], [-7.56, 3.654, 17.167], [-11.181, 5.765, 18.613], [-11.169, 7.872, 20.009], [-9.353, 6.78, 17.16], [-5.708, 2.601, 18.56], [-5.709, 4.686, 20.014], [-3.876, 3.681, 17.071], [-7.53, 5.748, 18.618], [-7.549, 7.866, 19.999], [-5.725, 6.753, 17.072], [-9.367, 8.914, 18.552], [-9.343, 10.986, 20.0], [-7.54, 9.946, 17.08], [-0.041, -0.026, 14.308], [-3.738, 4.155, 14.582], [-5.524, -1.058, 14.309], [-2.637, 6.727, 14.578], [-4.499, 1.498, 14.314], [-6.321, -3.706, 14.315], [-7.224, 1.114, 14.308], [-1.807, 2.136, 14.31], [-3.597, -3.044, 14.575], [-2.697, -0.533, 14.325], [-6.364, 3.691, 14.324], [-0.918, 4.695, 14.317], [-6.055, 2.098, 11.974], [-0.606, 3.146, 11.974], [-2.422, -2.098, 11.974], [-6.964, -0.524, 11.974], [-1.514, 0.524, 11.974], [-5.147, 4.72, 11.974], [-4.239, 0.0, 11.974], [-7.872, 4.195, 11.974], [-2.422, 5.244, 11.974], [-8.78, 1.573, 12.069], [-3.33, 2.622, 12.069], [-5.147, -2.622, 12.069], [-3.028, 1.049, 9.648], [-6.661, 5.244, 9.648], [-8.478, 0.0, 9.648], [-3.936, -1.573, 9.648], [-7.569, 2.622, 9.648], [-2.119, 3.671, 9.648], [-3.028, 8.391, 9.648], [-4.844, 3.146, 9.648], [-6.661, -2.098, 9.648], [-5.753, 0.524, 9.602], [-7.569, -4.72, 9.602], [-3.936, 5.768, 9.602], [-1.817, 9.439, 7.336], [-3.633, 4.195, 7.336], [-5.45, -1.049, 7.336], [-2.725, 6.817, 7.336], [-4.542, 1.573, 7.336], [-6.358, -3.671, 7.336], [-7.266, 1.049, 7.336], [-1.817, 2.098, 7.336], [-3.633, -3.146, 7.336], [-2.725, -0.524, 7.0], [-6.358, 3.671, 7.0], [-0.908, 4.72, 7.0]]}, "structure_after_dft": {"cell_A": [[-1.817, 9.439, 0.0], [-7.266, -6.293, 0.0], [0.0, 0.0, 27.036]], "symbols": ["Hf", "S", "S", "Hf", "S", "S", "Hf", "S", "S", "Hf", "S", "S", "Hf", "S", "S", "Hf", "S", "S", "Hf", "S", "S", "Pt", "Pt", "Pt", "Pt", "Pt", "Pt", "Pt", "Pt", "Pt", "Sn", "Sn", "Sn", "Pt", "Pt", "Pt", "Pt", "Pt", "Pt", "Pt", "Pt", "Pt", "Sn", "Sn", "Sn", "Pt", "Pt", "Pt", "Pt", "Pt", "Pt", "Pt", "Pt", "Pt", "Sn", "Sn", "Sn", "Pt", "Pt", "Pt", "Pt", "Pt", "Pt", "Pt", "Pt", "Pt", "Sn", "Sn", "Sn"], "positions_A": [[-11.179, -0.542, 18.536], [-11.198, 1.54, 19.988], [-9.394, 0.55, 17.049], [-13.009, 2.581, 18.545], [-13.009, 4.68, 19.986], [-11.168, 3.654, 17.162], [-9.372, 2.583, 18.619], [-9.364, 4.702, 20.021], [-7.554, 3.661, 17.164], [-11.192, 5.771, 18.611], [-11.18, 7.871, 19.983], [-9.362, 6.785, 17.159], [-5.7, 2.604, 18.541], [-5.706, 4.692, 19.987], [-3.865, 3.662, 17.047], [-7.522, 5.753, 18.618], [-7.56, 7.873, 19.988], [-5.75, 6.755, 17.05], [-9.376, 8.92, 18.538], [-9.334, 10.992, 19.986], [-7.543, 9.944, 17.057], [0.013, -0.003, 14.322], [-3.683, 4.178, 14.597], [-5.47, -1.034, 14.325], [-2.668, 6.778, 14.598], [-4.53, 1.55, 14.321], [-6.349, -3.657, 14.323], [-7.239, 1.073, 14.32], [-1.818, 2.098, 14.323], [-3.612, -3.077, 14.602], [-2.693, -0.525, 14.351], [-6.359, 3.7, 14.353], [-0.917, 4.705, 14.348], [-6.055, 2.098, 11.984], [-0.606, 3.146, 11.984], [-2.422, -2.098, 11.984], [-6.964, -0.524, 11.984], [-1.514, 0.524, 11.984], [-5.147, 4.72, 11.984], [-4.239, 0.0, 11.984], [-7.872, 4.195, 11.984], [-2.422, 5.244, 11.984], [-8.78, 1.573, 12.076], [-3.33, 2.622, 12.076], [-5.147, -2.622, 12.076], [-3.028, 1.049, 9.656], [-6.661, 5.244, 9.656], [-8.478, 0.0, 9.656], [-3.936, -1.573, 9.656], [-7.569, 2.622, 9.656], [-2.119, 3.671, 9.656], [-3.028, 8.391, 9.656], [-4.844, 3.146, 9.656], [-6.661, -2.098, 9.656], [-5.753, 0.524, 9.569], [-7.569, -4.72, 9.569], [-3.936, 5.768, 9.569], [-1.817, 9.439, 7.319], [-3.633, 4.195, 7.319], [-5.45, -1.049, 7.319], [-2.725, 6.817, 7.319], [-4.542, 1.573, 7.319], [-6.358, -3.671, 7.319], [-7.266, 1.049, 7.319], [-1.817, 2.098, 7.319], [-3.633, -3.146, 7.319], [-2.725, -0.524, 7.063], [-6.358, 3.671, 7.063], [-0.908, 4.72, 7.063]]}}, {"contact_thickness": "5 planes", "contact_strains": [-0.0213, -0.0213], "area_A2": 80.02, "weight": 0.5, "values": {"electron_barrier_eV": 0.47, "hole_barrier_eV": 1.583, "work_function_of_slab_underside_eV": 5.167, "vacuum_level_change_on_adding_sheet_eV": 0.064, "rigid_work_of_separation_J_per_m2": 0.674, "spacing_between_outer_planes_A": 2.692}, "largest_force_eV_per_A": 0.032, "structure_from_learned_potential": {"cell_A": [[-1.817, 9.439, 0.0], [-7.266, -6.293, 0.0], [0.0, 0.0, 29.447]], "symbols": ["Hf", "S", "S", "Hf", "S", "S", "Hf", "S", "S", "Hf", "S", "S", "Hf", "S", "S", "Hf", "S", "S", "Hf", "S", "S", "Pt", "Pt", "Pt", "Pt", "Pt", "Pt", "Pt", "Pt", "Pt", "Sn", "Sn", "Sn", "Pt", "Pt", "Pt", "Pt", "Pt", "Pt", "Pt", "Pt", "Pt", "Sn", "Sn", "Sn", "Pt", "Pt", "Pt", "Pt", "Pt", "Pt", "Pt", "Pt", "Pt", "Sn", "Sn", "Sn", "Pt", "Pt", "Pt", "Pt", "Pt", "Pt", "Pt", "Pt", "Pt", "Sn", "Sn", "Sn", "Pt", "Pt", "Pt", "Pt", "Pt", "Pt", "Pt", "Pt", "Pt", "Sn", "Sn", "Sn"], "positions_A": [[-9.367, -3.672, 21.026], [-9.354, -1.565, 22.424], [-7.54, -2.655, 19.573], [-11.178, -0.538, 20.994], [-11.202, 1.554, 22.426], [-9.407, 0.528, 19.484], [-7.552, -0.521, 20.965], [-7.527, 1.552, 22.41], [-5.726, 0.508, 19.49], [-9.371, 2.598, 21.029], [-9.363, 4.705, 22.447], [-7.562, 3.66, 19.576], [-3.923, -0.554, 20.969], [-3.926, 1.547, 22.41], [-2.083, 0.521, 19.574], [-5.71, 2.606, 20.967], [-5.712, 4.687, 22.425], [-3.877, 3.686, 19.483], [-7.532, 5.752, 21.03], [-7.55, 7.87, 22.412], [-5.725, 6.755, 19.485], [-0.044, -0.025, 16.722], [-3.743, 4.155, 16.998], [-5.528, -1.058, 16.722], [-2.634, 6.724, 16.996], [-4.496, 1.494, 16.728], [-6.32, -3.709, 16.728], [-7.222, 1.118, 16.721], [-1.805, 2.14, 16.724], [-3.595, -3.04, 16.994], [-2.696, -0.533, 16.729], [-6.364, 3.691, 16.728], [-0.917, 4.694, 16.724], [-6.055, 2.098, 14.376], [-0.606, 3.146, 14.376], [-2.422, -2.098, 14.376], [-6.964, -0.524, 14.376], [-1.514, 0.524, 14.376], [-5.147, 4.72, 14.376], [-4.239, 0.0, 14.376], [-7.872, 4.195, 14.376], [-2.422, 5.244, 14.376], [-8.78, 1.573, 14.488], [-3.33, 2.622, 14.488], [-5.147, -2.622, 14.488], [-3.028, 1.049, 12.034], [-6.661, 5.244, 12.034], [-8.478, 0.0, 12.034], [-3.936, -1.573, 12.034], [-7.569, 2.622, 12.034], [-2.119, 3.671, 12.034], [-3.028, 8.391, 12.034], [-4.844, 3.146, 12.034], [-6.661, -2.098, 12.034], [-5.753, 0.524, 12.013], [-7.569, -4.72, 12.013], [-3.936, 5.768, 12.013], [-1.817, 9.439, 9.681], [-3.633, 4.195, 9.681], [-5.45, -1.049, 9.681], [-2.725, 6.817, 9.681], [-4.542, 1.573, 9.681], [-6.358, -3.671, 9.681], [-7.266, 1.049, 9.681], [-1.817, 2.098, 9.681], [-3.633, -3.146, 9.681], [-2.725, -0.524, 9.667], [-6.358, 3.671, 9.667], [-0.908, 4.72, 9.667], [-6.055, 2.098, 7.374], [-0.606, 3.146, 7.374], [-2.422, -2.098, 7.374], [-6.964, -0.524, 7.374], [-1.514, 0.524, 7.374], [-5.147, 4.72, 7.374], [-4.239, 0.0, 7.374], [-6.055, -5.244, 7.374], [-2.422, 5.244, 7.374], [-1.514, 7.866, 7.0], [-3.33, 2.622, 7.0], [-5.147, -2.622, 7.0]]}, "structure_after_dft": {"cell_A": [[-1.817, 9.439, 0.0], [-7.266, -6.293, 0.0], [0.0, 0.0, 29.447]], "symbols": ["Hf", "S", "S", "Hf", "S", "S", "Hf", "S", "S", "Hf", "S", "S", "Hf", "S", "S", "Hf", "S", "S", "Hf", "S", "S", "Pt", "Pt", "Pt", "Pt", "Pt", "Pt", "Pt", "Pt", "Pt", "Sn", "Sn", "Sn", "Pt", "Pt", "Pt", "Pt", "Pt", "Pt", "Pt", "Pt", "Pt", "Sn", "Sn", "Sn", "Pt", "Pt", "Pt", "Pt", "Pt", "Pt", "Pt", "Pt", "Pt", "Sn", "Sn", "Sn", "Pt", "Pt", "Pt", "Pt", "Pt", "Pt", "Pt", "Pt", "Pt", "Sn", "Sn", "Sn", "Pt", "Pt", "Pt", "Pt", "Pt", "Pt", "Pt", "Pt", "Pt", "Sn", "Sn", "Sn"], "positions_A": [[-9.38, -3.659, 21.018], [-9.365, -1.565, 22.393], [-7.551, -2.647, 19.56], [-11.183, -0.537, 20.944], [-11.2, 1.55, 22.397], [-9.398, 0.55, 19.459], [-7.563, -0.515, 20.946], [-7.523, 1.559, 22.392], [-5.73, 0.511, 19.462], [-9.379, 2.584, 21.022], [-9.367, 4.707, 22.421], [-7.554, 3.667, 19.564], [-3.928, -0.561, 20.953], [-3.928, 1.538, 22.393], [-2.089, 0.512, 19.562], [-5.705, 2.609, 20.952], [-5.714, 4.696, 22.397], [-3.872, 3.667, 19.459], [-7.521, 5.757, 21.024], [-7.564, 7.877, 22.393], [-5.751, 6.761, 19.461], [-0.006, -0.011, 16.739], [-3.71, 4.165, 17.012], [-5.487, -1.041, 16.737], [-2.662, 6.758, 17.009], [-4.533, 1.531, 16.739], [-6.35, -3.674, 16.742], [-7.238, 1.074, 16.733], [-1.822, 2.102, 16.738], [-3.615, -3.072, 17.009], [-2.698, -0.532, 16.761], [-6.37, 3.694, 16.763], [-0.924, 4.694, 16.757], [-6.055, 2.098, 14.383], [-0.606, 3.146, 14.383], [-2.422, -2.098, 14.383], [-6.964, -0.524, 14.383], [-1.514, 0.524, 14.383], [-5.147, 4.72, 14.383], [-4.239, 0.0, 14.383], [-7.872, 4.195, 14.383], [-2.422, 5.244, 14.383], [-8.78, 1.573, 14.503], [-3.33, 2.622, 14.503], [-5.147, -2.622, 14.503], [-3.028, 1.049, 12.046], [-6.661, 5.244, 12.046], [-8.478, 0.0, 12.046], [-3.936, -1.573, 12.046], [-7.569, 2.622, 12.046], [-2.119, 3.671, 12.046], [-3.028, 8.391, 12.046], [-4.844, 3.146, 12.046], [-6.661, -2.098, 12.046], [-5.753, 0.524, 12.011], [-7.569, -4.72, 12.011], [-3.936, 5.768, 12.011], [-1.817, 9.439, 9.697], [-3.633, 4.195, 9.697], [-5.45, -1.049, 9.697], [-2.725, 6.817, 9.697], [-4.542, 1.573, 9.697], [-6.358, -3.671, 9.697], [-7.266, 1.049, 9.697], [-1.817, 2.098, 9.697], [-3.633, -3.146, 9.697], [-2.725, -0.524, 9.63], [-6.358, 3.671, 9.63], [-0.908, 4.72, 9.63], [-6.055, 2.098, 7.363], [-0.606, 3.146, 7.363], [-2.422, -2.098, 7.363], [-6.964, -0.524, 7.363], [-1.514, 0.524, 7.363], [-5.147, 4.72, 7.363], [-4.239, 0.0, 7.363], [-6.055, -5.244, 7.363], [-2.422, 5.244, 7.363], [-1.514, 7.866, 7.039], [-3.33, 2.622, 7.039], [-5.147, -2.622, 7.039]]}}], "notes_on_the_results": {"known_limit": "For monolayer HfS₂ on Pt₃Sn(111), the barriers depend on where in the sheet its HSE06 edges are lined up. If r²SCAN+rVV10's potential is read at the face that is away from the contact, in place of the innermost atoms, the electron barrier is about 0.15 eV lower, and the hole barrier as much higher, which is 7% of the sheet's gap. Which reading is the better is untested here, so that is an uncertainty, and not a correction. Both come from the same runs of our DFT code, and differ because the contact doesn't shift the potential evenly through the sheet.", "notes": ["some of the sheet's atoms lie about a bond's length from the contact's, so mixed states may lie in its gap"]}, "run_times": ["starting structure from the learned potential PET-MAD, 2 runs (69 to 81 atoms): 63 to 84 s each on 16 vCPUs (AMD EPYC, Intel Xeon).", "r²SCAN+rVV10 relaxation in our DFT code, 2 runs (69 to 81 atoms): 264 to 583 s each on 16 vCPUs (AMD EPYC, Intel Xeon).", "r²SCAN+rVV10 single point in our DFT code, 2 runs (69 to 81 atoms): 122 to 220 s each on 60 vCPUs (AMD EPYC).", "r²SCAN+rVV10 single points on the whole and its two parts in our DFT code, 2 runs (69 to 81 atoms): 179 to 274 s each on 16 vCPUs (AMD EPYC)."]}